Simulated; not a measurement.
{"property": "adsorption energy", "adsorbate": "AsH3", "adsorbate_name": "arsine", "adsorbate_formula": "H3As", "surface": "Ir(111), with a quarter layer of O in fcc hollows (2×2)", "series": ["Adsorption of the hydrides of Ge, As, Se and Br on Ir(111), with a quarter layer of O in fcc hollows (2×2), changing the element", "Adsorption of the hydrides of group 15 on Ir(111), with a quarter layer of O in fcc hollows (2×2), changing the element", "Adsorption of the compounds MH3 on Ir(111), with a quarter layer of O in fcc hollows (2×2), changing the central atom M", "Adsorption of AsH3 on metals with adsorbed O, changing the metal, with its usual cover of O"], "definition": "The energy of the slab with one adsorbate, less those of the relaxed clean slab and the free adsorbate, so that a negative one means binding. It has no zero-point, thermal or spin–orbit term.", "method": "Plane-wave PAW DFT, with a dipole correction and Gaussian smearing of 0.2 eV, extrapolated to none. r²SCAN+rVV10 relaxed the slabs at a cutoff of 570 eV with a shifted 2×2 mesh, and their energies are single points with a shifted 3×3 mesh. rev-vdW-DF2, vdW-DF2 and RPBE each relaxed the lowest structure and its references again, with no search of its own (so a looser form may be lower in it) and with the slab scaled to its own lattice, at 510 eV (570 for vdW-DF2). The free adsorbate is in a box, at Γ with 0.01 eV of smearing. The DFT code's cutoffs are the middle of a smooth edge, and its single points have its search for lower electronic states. The slab's runs have no spin.", "slab": "The slab was cut from the bulk crystal, with 4 atomic layers. The lowest 2 are held at the bulk's places. Its cell has 64 Ir and 4 O, and one adsorbate on one side, which is 0.98 per nm².", "search": "The learned potential PET-MAD with D3 and another learned potential proposed poses from 208 starts and 48 further moves. DFT took a few steps in 9 trials, and went on to relax 5. The search was for the whole molecule, and didn't look for its reactions, whose products may lie much lower. Starts were put in contact, so a barrier may lie between the gas and a structure here.", "known_errors": "This sort of face wasn't checked against measurements. On others r²SCAN+rVV10 mostly bound small adsorbates too strongly, with mean errors of 23% for atoms, radicals and CO on bare metals, 31% for other molecules there and 41% on bare conducting compounds. Against the RPA on its own structures, on Cu, Ru, Mo and TiN, r²SCAN+rVV10 bound molecules more strongly by 0.42 eV on average (44%, in 38 cases), and atoms and radicals by 0.45 eV (12%, in 17). rev-vdW-DF2 did so by 21% and 13%. In 70 random cases, two searches that were at least as thorough as this one differed by over 0.05 eV in five (by up to 1.2 eV, or about 50%), and in a sixth only one of them found a minimum with the molecule whole. So a lower structure is missed in a few per cent or more. In 25 cases, 1.3 to 2 times the area moved the energy by 0.02 eV on average (1%), and 0.19 at most. On ten metallic faces two more held layers moved CO's and O's energies by 0.06 eV on average (2%), and by 0.13 at most. ", "adsorption_energy_eV": {"r²SCAN+rVV10": -1.83, "rev-vdW-DF2": -1.56, "vdW-DF2": -0.99, "RPBE": -0.89}, "agreement": "The 4 functionals agree on the sign. They span 0.94 eV, or 51% of r²SCAN+rVV10's value.", "log10_of_the_desorption_rate_per_s": {"about": "Only an estimate, which takes the binding energy for the barrier. Its prefactor of 1e15 per second is assumed, and could be off by two or three powers of ten. Each 0.1 eV of error in the energy is about another, and r²SCAN+rVV10 mostly binds too strongly, so the true rate is probably higher, and may lie outside the range. A reaction may come first.", "150 °C": {"r²SCAN+rVV10": -7, "range_over_the_functionals": [-7, 4]}, "300 °C": {"r²SCAN+rVV10": -1, "range_over_the_functionals": [-1, 7]}}, "in_r²SCAN+rVV10": {"geometry": {"about": "A bond here is a distance within 0.4 Å of the sum of two covalent radii, or 0.3 Å with H.", "binding": "Its As is bonded to 1 Ir of the surface.", "bonds_to_the_surface": {"adsorbate As (which had bonds to 3 H) to surface Ir": {"ang": [2.38], "bond_index_ICOBI": [0.57]}}, "height_of_its_lowest_As_over_the_outermost_O_ang": 1.2, "its_most_changed_bonds_free_and_adsorbed_ang": {"As–H": [[1.516, 1.501], [1.516, 1.501], [1.516, 1.501]]}, "angles_free_and_adsorbed_deg": {"at its bonded As": [[91.4, 91.4, 91.5], [101.2, 101.2, 101.3]]}, "largest_move_in_the_slab_but_for_H_ang": {"Ir": 0.11}, "shortest_distance_to_its_periodic_images_ang": 8.52}, "parts_of_the_energy_eV": {"straining_the_slab": 0.1, "straining_the_adsorbate": 0.17, "joining_the_two_in_those_shapes": -2.1}, "rVV10's_term_within_the_whole_eV": -0.32, "bader_charges_e": {"net_on_the_adsorbate's_atoms": 0.42, "at_its_closest_bonds_before_and_after": {"adsorbate As (which had bonds to 3 H)": [0.75, 0.98], "surface Ir": [-0.06, -0.13]}}, "dipole_of_the_free_adsorbate_debye": 0.24, "work_function_clean_and_covered_eV": [5.76, 4.9], "d_band_centre_of_the_clean_site_from_the_fermi_level_eV": {"Ir": -2.27}, "vibrations": {"about": "Harmonic and unscaled. The slab is fixed but for atoms bonded to the adsorbate (unless 6.5 or more times as heavy as their partner), so some modes are partly the slab's. The zero-point change is with all of it fixed. The adsorbed list has only modes with over 12% of their kinetic energy on the adsorbate. Modes against the surface are rough, and those under 100 cm⁻¹ aren't listed.", "free_per_cm": [2204, 2204, 2187, 1021, 1020, 929], "adsorbed_per_cm": [2259, 2258, 2241, 988, 987, 875, 510, 509, 238, 127, 100], "change_of_zero_point_energy_on_adsorption_eV": 0.1}, "other_relaxed_structures": [{"binding": "It is split into AsH2 (bonded to the surface's Ir) and H (bonded to the surface's Ir). Within the adsorbate 1 As–H bond opened.", "energy_from_the_same_zero_eV": -1.34}], "structure": {"about": "In Å, from the slab's nearest atom, with z along the outward normal.", "cell_ang": [[10.844, 0.0, 0.0], [-5.422, 9.391, 0.0], [0.0, 0.0, 25.0]], "adsorbate": ["As 0.00 0.00 2.38", "H 1.16 0.67 3.05", "H -1.16 0.67 3.05", "H 0.00 -1.34 3.05"], "nearest_atoms_of_the_slab": ["Ir 0.00 0.00 0.00", "O 2.72 1.57 1.18", "O 0.00 -3.14 1.18", "O -2.72 1.57 1.17", "Ir 1.31 2.40 -0.04", "Ir -1.42 -2.33 -0.04", "Ir -1.31 2.40 -0.04", "Ir 2.73 -0.06 -0.04", "Ir -2.73 -0.07 -0.04", "Ir 1.42 -2.33 -0.04"]}}, "as_the_other_functionals_relaxed_it": {"rev-vdW-DF2": {"lattice_longer_by_percent": 0.6, "bond_from_its_As_to_Ir_ang": 2.4}, "vdW-DF2": {"lattice_longer_by_percent": 4.0, "bond_from_its_As_to_Ir_ang": 2.49}, "RPBE": {"lattice_longer_by_percent": 1.4, "bond_from_its_As_to_Ir_ang": 2.43}}, "orbital_levels_from_the_vacuum_eV": {"about": "An empty level within 1.2 eV of the vacuum is left out.", "r²SCAN+rVV10": {"free_adsorbate": {"highest_filled": -7.06}}}, "runs_below": "They are those on the slab with its adsorbate, and any that ran out of memory. The references' had like inputs, and are left out with their warnings. The first steps were stopped after six on purpose, which the DFT code can call a failure.", "run_times": ["relaxations with a learned potential, and not DFT (72 atoms): 22 s on one shared H100.", "search for poses with the learned potential PET-MAD-S 1.6.0 and D3 (72 atoms): 1,013 s on 16 vCPUs (Intel Xeon).", "r²SCAN+rVV10 first steps from several poses in the DFT code, 3 runs (72 atoms): 253 to 2,468 s each on 8 vCPUs (AMD EPYC, Intel Xeon).", "r²SCAN+rVV10 relaxation, 4 runs (72 atoms): 140 to 431 s each on 8 vCPUs (AMD EPYC, Intel Xeon).", "r²SCAN+rVV10 forces at displaced structures, for vibrations, in the DFT code (72 atoms): 6,190 s on 8 vCPUs (Intel Xeon).", "r²SCAN+rVV10 single point, 2 runs (72 atoms): 552 to 632 s each on 8 vCPUs (AMD EPYC, Intel Xeon).", "rev-vdW-DF2 relaxation (72 atoms): 209 s on 8 vCPUs (Intel Xeon).", "rev-vdW-DF2 single point (72 atoms): 312 s on 8 vCPUs (Intel Xeon).", "vdW-DF2 relaxation (72 atoms): 235 s on 8 vCPUs (Intel Xeon).", "vdW-DF2 single point (72 atoms): 237 s on 8 vCPUs (Intel Xeon).", "RPBE relaxation (72 atoms): 290 s on 8 vCPUs (Intel Xeon).", "RPBE single point (72 atoms): 105 s on 8 vCPUs (AMD EPYC)."]}